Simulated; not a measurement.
{"step": "a step that breaks Zr43–O205, Hf47–O147, Hf49–O115, Hf49–O205, Si175–O250 and F262–H263 and forms Zr45–O126, Hf49–O147, Hf49–O250, Si175–F262 and O205–H263, which the search gave in place of Hf–O + HF → Hf–F + H–O", "site": "one of the stack's own Hf–O bonds", "place": "0.2 Å into the orthorhombic Hf₀.₅Zr₀.₅O₂ from interface 1, orthorhombic Hf₀.₅Zr₀.₅O₂(100) under amorphous SiO₂", "stack": "orthorhombic Hf₀.₅Zr₀.₅O₂(100) on amorphous SiO₂", "model": "The clean cell has 261 atoms and is 11.3 × 11.3 Å in the plane. It repeats 13 Å of orthorhombic Hf₀.₅Zr₀.₅O₂ and 13 Å of amorphous SiO₂, with no vacuum. The periodic stack has 13 Å of orthorhombic Hf₀.₅Zr₀.₅O₂(100), at its own lattice, and 13 Å of amorphous SiO₂, with two abrupt interfaces and no hydrogen. The crystal's longest axis is normal to the interfaces, so it is polarised along them, and not across them. The glass was melted and quenched between the crystal's faces, with springs to keep the crystal whole, on the learned potential NEP89, and then annealed on the learned potential PET-MAD, while a restraint kept the layers from polarising along the normal. This one was chosen from 8 that r²SCAN relaxed, by their energies, gaps, built-in fields and odd coordinations. It was made with Hf, of which Zr then replaced half, in an ordered pattern. r²SCAN aged it by keeping whichever of 252 local disturbances lowered it, and relaxed its atoms and its period. It is one model of many possible local structures.", "method": "Plane-wave PAW DFT in our DFT code, with waves that fade out about a cutoff of 510 eV and end at 561, the one k-point (¼, ¼, ¼) and 0.01 eV of Gaussian smearing. A model of springs sketched routes for this step, with its possible partners and the sides from which they meet. PET-MAD and another learned potential followed those, and proposed 5 routes. The meta-GGA r²SCAN took a single point at each one's top, and relaxed the ends of each, with all atoms free in a fixed lattice. It ran a climbing-image nudged elastic band of five inner images on 1 of them. The screened hybrid HSE06 then relaxed that route's ends and band again. The values in the double range-separated hybrid HISS are single points on HSE06's structures. The values in r²SCAN+rVV10 and the GGA RPBE are single points on r²SCAN's structures. The periodic images of each stage's fitted dipole are removed by this study's own model of layered dielectrics. Every functional's start, top and end were solved with a search for lower electronic states. This is one step at one site of one model, and another mechanism can be lower. The energies have no vibrations, tunnelling or temperature.", "known_errors": "Against 10 measured activation energies of H₂'s reaction with dangling bonds and of the H's loss, with zero-point terms, HSE06 was 0.35 eV off on average (16% of their size). That missed our marks, but beat predicting no change between like cases. The others' mean misses were: HISS 0.36 eV (17%), r²SCAN 0.39 eV (18%). At the Si and Ge of a channel, its barriers counted from H₂ in the gas were on average 0.33 eV too low (21%), and its energies to free an H atom 0.48 eV too high (18%). Some of the measured barriers count from H₂ dissolved in the oxide, which could move that first error by 0.1 eV (6%) either way. Those are all in Si, SiGe, SiC or SiO₂, and no other material's, passivant's or step's energy was checked. In 162 cases drawn at random, a wider search from another seed found a top over 0.1 eV lower in r²SCAN for 11, by up to 1.05 eV (65% of its barrier). In 124 cases, VASP's r²SCAN barrier on the same structures differed by 0.01 eV on average (0.9%).", "notes": ["The path was begun for the named step, so a more direct one between these ends can be much lower.", "In HSE06 and r²SCAN the step between the relaxed ends differs from its name, as Si175–O250 also breaks and Si175–F262 also forms.", "In HSE06 and r²SCAN no part of the molecule ends on the bond's own Hf49.", "In HSE06 and r²SCAN the program warned that an end may lie above its minimum, which would make the barrier from it too low.", "In HSE06 the path dips at least 0.05 eV under its end on that side of the top, so the barrier from that dip is higher.", "In r²SCAN the path dips at least 0.06 eV under its end on that side of the top, so the barrier from that dip is higher.", "The two paths differ in whether Hf49–O115 changes, so some of the functionals' spread may come from that."], "conventions": "The reaction energy is the end's less the start's. Each is this route's own local minimum, with the reactants or the products side by side, and their lowest form can lie well under it. Atoms keep their numbers in the clean stack, but for added ones and the site's own H, which follow those, and z runs across the layers. Each near atom is given in one periodic image, so a bond may cross the cell's edge. An IAO charge is an atom's charge in our DFT code's intrinsic atomic orbitals.", "bonds_in_HSE06": {"broken": ["Zr43–O205", "Hf47–O147", "Hf49–O115", "Hf49–O205", "Si175–O250", "F262–H263"], "formed": ["Zr45–O126", "Hf49–O147", "Hf49–O250", "Si175–F262", "O205–H263"]}, "barrier_eV": {"HSE06": 1.5, "HISS": 1.61, "r²SCAN": 1.47, "r²SCAN+rVV10": 1.49, "RPBE": 1.36}, "reverse_barrier_eV": {"HSE06": 1.53, "HISS": 1.55, "r²SCAN": 1.54, "r²SCAN+rVV10": 1.5, "RPBE": 1.79}, "reaction_energy_eV": {"HSE06": -0.03, "HISS": 0.06, "r²SCAN": -0.08, "r²SCAN+rVV10": -0.01, "RPBE": -0.43}, "eV over the neutral site alone and HF in the gas": {"start": {"HSE06": -0.28, "HISS": -0.33, "r²SCAN": -0.45, "r²SCAN+rVV10": -0.61, "RPBE": 0.01}, "top": {"HSE06": 1.22, "HISS": 1.28, "r²SCAN": 1.02, "r²SCAN+rVV10": 0.88, "RPBE": 1.37}, "end": {"HSE06": -0.31, "HISS": -0.27, "r²SCAN": -0.53, "r²SCAN+rVV10": -0.62, "RPBE": -0.42}}, "agreement_of_the_functionals": {"spread_of_the_barrier": "0.25 eV, or 17% of HSE06's barrier", "all_give_the_reaction_energy_one_sign": false}, "paths": {"HSE06": {"distance_along_it_angstrom": [0.0, 0.62, 2.5, 4.71, 6.5, 9.17, 11.01], "uncorrected_energy_eV": [0.0, 0.09, 1.5, 0.88, 0.39, -0.09, -0.03], "lengths_angstrom": {"Zr43–O205": [2.14, 2.19, 3.01, 4.06, 4.32, 4.5, 4.52], "Zr45–O126": [3.08, 3.08, 3.09, 2.98, 2.87, 2.71, 2.71], "Hf47–O147": [2.19, 2.2, 2.25, 2.48, 2.85, 3.75, 3.81], "Hf49–O115": [2.24, 2.22, 2.2, 2.36, 3.02, 2.82, 2.84], "Hf49–O147": [4.3, 4.34, 4.36, 4.13, 4.08, 2.47, 2.42], "Hf49–O205": [2.26, 2.34, 2.87, 3.91, 4.07, 4.11, 4.07], "Hf49–O250": [2.87, 2.92, 2.76, 2.26, 2.0, 2.09, 2.09], "Hf49–F262": [3.86, 3.91, 3.46, 4.06, 4.59, 4.71, 4.66], "Si175–O250": [1.62, 1.63, 1.69, 2.05, 2.97, 2.97, 2.94], "Si175–F262": [3.87, 3.57, 2.1, 1.65, 1.57, 1.57, 1.58], "O205–H263": [2.26, 2.31, 1.25, 0.97, 0.96, 0.96, 0.96], "F262–H263": [0.94, 0.93, 1.11, 1.9, 3.07, 4.1, 2.53]}}, "r²SCAN": {"distance_along_it_angstrom": [0.0, 2.22, 3.93, 5.68, 7.19, 9.59, 11.37], "uncorrected_energy_eV": [0.0, 1.47, 0.91, 0.46, 0.35, -0.13, -0.07], "lengths_angstrom": {"Zr43–O205": [2.15, 2.94, 3.78, 3.97, 4.55, 4.5, 4.52], "Zr45–O126": [3.04, 3.07, 3.0, 2.82, 2.74, 2.66, 2.65], "Hf47–O147": [2.19, 2.25, 2.37, 2.46, 3.26, 3.8, 3.82], "Hf49–O147": [4.3, 4.37, 4.25, 4.31, 3.45, 2.34, 2.36], "Hf49–O205": [2.26, 2.82, 3.69, 3.93, 4.18, 4.1, 4.08], "Hf49–O250": [2.84, 2.81, 2.36, 2.07, 2.04, 2.12, 2.12], "Hf49–F262": [3.86, 3.45, 3.84, 4.58, 4.66, 4.77, 4.69], "Si175–O250": [1.63, 1.7, 1.86, 2.88, 2.96, 2.97, 2.94], "Si175–F262": [3.84, 2.09, 1.67, 1.58, 1.57, 1.57, 1.58], "O205–H263": [2.24, 1.25, 0.98, 0.96, 0.96, 0.96, 0.96], "F262–H263": [0.95, 1.13, 1.78, 2.84, 3.23, 4.06, 2.47]}}}, "hydrogen's_vibrations_in_r²SCAN": {"moving_atoms_with_all_others_held": ["H263"], "harmonic_modes_per_cm": {"start": [475, 780, 3463], "top": [941, 1212, 1401], "end": [377, 855, 3656]}, "note": "The top's unstable mode needs atoms that are held here, so it isn't among these, and the top's zero-point term keeps a mode too many.", "zero_point_energy_to_add_eV": {"barrier": {"H": -0.072, "D": -0.051}, "reverse_barrier": {"H": -0.083, "D": -0.058}, "reaction_energy": {"H": 0.01, "D": 0.007}}}, "rates": {"about": "Estimates as (kT/h) exp(−barrier/kT), with any zero-point term above, and with no entropy or tunnelling. They are for atoms that already lie as at that end, so the supply of a reactant isn't in them. A barrier under 0.15 eV has none, nor has a path with no top between its ends, or an end that is held or that lies over a dip. The isotope ratio is from the harmonic partition functions of the modes above. An error of 0.1 eV is a factor of 18 at 125 °C, and of 6 at 400 °C.", "forward at 125 °C": {"log10_per_second": {"HSE06": -5.2, "HISS": -6.5, "r²SCAN": -4.8, "r²SCAN+rVV10": -5.0, "RPBE": -3.4}, "spread_in_decades": 3.1, "rate_over_that_with_D_for_every_moving_H": 2.1}, "forward at 400 °C": {"log10_per_second": {"HSE06": 2.5, "HISS": 1.6, "r²SCAN": 2.7, "r²SCAN+rVV10": 2.5, "RPBE": 3.5}, "spread_in_decades": 1.9, "rate_over_that_with_D_for_every_moving_H": 1.6}, "reverse at 125 °C": {"log10_per_second": {"HSE06": -5.4, "HISS": -5.7, "r²SCAN": -5.5, "r²SCAN+rVV10": -5.0, "RPBE": -8.7}, "spread_in_decades": 3.7, "rate_over_that_with_D_for_every_moving_H": 2.3}, "reverse at 400 °C": {"log10_per_second": {"HSE06": 2.3, "HISS": 2.2, "r²SCAN": 2.2, "r²SCAN+rVV10": 2.5, "RPBE": 0.4}, "spread_in_decades": 2.1, "rate_over_that_with_D_for_every_moving_H": 1.7}}, "electrons_in_HSE06": {"gap of orthorhombic Hf₀.₅Zr₀.₅O₂, eV": 5.57, "start": {"iao_charges": {"F262": -0.41, "H263": 0.49, "Hf49": 1.62, "O205": -0.86}}, "top": {"iao_charges": {"F262": -0.51, "H263": 0.41, "Hf49": 1.6, "O205": -0.91}}, "end": {"iao_charges": {"F262": -0.54, "H263": 0.41, "Hf49": 1.63, "O205": -0.84}}}, "ends_in_HSE06": {"start": [{"atom": "F262", "bonds_angstrom": {"H263": 0.942}}, {"atom": "H263", "bonds_angstrom": {"F262": 0.942}}, {"atom": "Hf49", "bonds_angstrom": {"O137": 1.97, "O229": 2.063, "O126": 2.103, "O132": 2.174, "O115": 2.235, "O205": 2.263}}, {"atom": "O205", "bonds_angstrom": {"Si187": 1.642, "Zr43": 2.145, "Hf49": 2.263}, "bond_angles_degrees": [97.7, 100.5, 144.8]}], "end": [{"atom": "F262", "bonds_angstrom": {"Si175": 1.578}}, {"atom": "H263", "bonds_angstrom": {"O205": 0.961}}, {"atom": "Hf49", "bonds_angstrom": {"O229": 1.964, "O137": 2.067, "O250": 2.094, "O126": 2.172, "O132": 2.219, "O147": 2.417, "O106": 2.811}}, {"atom": "O205", "bonds_angstrom": {"H263": 0.961, "Si187": 1.609}, "bond_angles_degrees": [116.7]}]}, "near_atoms_in_HSE06_angstrom": {"start": {"H263": [-0.35, -0.1, 0.5], "F262": [0.39, -0.59, 0.82], "O205": [-0.38, -1.18, -1.48], "O132": [0.2, 1.43, -1.48], "Si187": [1.1, -1.63, -0.93], "O229": [-2.1, 0.79, -0.3], "Si175": [-0.15, 2.89, -0.79], "O199": [2.32, -0.62, -1.07], "Hf49": [-1.61, 0.54, -2.29], "O138": [-2.48, -1.57, 0.66], "Si176": [-3.09, -0.07, 0.63], "O193": [-0.18, 3.03, 0.84], "O239": [1.52, -2.9, 0.05], "O147": [1.4, -2.54, -2.37], "Si159": [-2.72, -2.87, -0.25], "O250": [-1.5, 3.32, -1.59], "O197": [1.13, 3.65, -1.44], "O196": [-1.98, -3.13, -1.74], "O218": [2.82, 0.17, 2.87], "O137": [-3.17, -0.66, -2.25], "O115": [-1.1, -0.76, -4.04], "Zr43": [-0.5, -2.56, -3.12], "O232": [4.23, 0.63, 0.57], "Hf47": [3.23, -1.4, -2.73], "O243": [3.47, 2.18, -1.97], "O106": [0.17, 1.5, -4.31], "Si178": [4.24, -0.04, 2.06], "Si164": [2.1, -0.07, 4.33], "O126": [-2.71, 1.88, -3.47], "Zr45": [-4.86, -0.29, -3.13]}, "top, those over 0.1 Å from the start": {"H263": [0.0, 0.0, 0.0], "F262": [0.21, 0.96, 0.51], "O205": [-0.18, -1.08, -0.6], "O132": [0.11, 1.37, -1.78], "Si187": [1.24, -1.77, -0.74], "O229": [-2.34, 0.89, -0.42], "Si175": [-0.15, 2.66, -0.68], "O199": [2.47, -0.78, -0.93], "Hf49": [-1.75, 0.6, -2.32], "O193": [-0.2, 3.23, 0.86], "O239": [1.67, -3.08, 0.16], "O147": [1.32, -2.5, -2.25], "Si159": [-2.65, -2.79, -0.22], "O197": [1.12, 3.5, -1.38], "O196": [-1.89, -2.99, -1.72], "O137": [-3.21, -0.75, -2.3], "O115": [-1.0, -0.78, -3.85], "Zr43": [-0.46, -2.66, -3.15], "O106": [0.26, 1.49, -4.43]}, "end, those over 0.1 Å from the start": {"H263": [1.24, -0.26, 1.32], "F262": [2.08, 2.03, 0.64], "O205": [0.62, -0.85, 0.89], "O132": [0.47, 1.37, -1.26], "Si187": [0.98, -1.31, -0.61], "O229": [-2.19, 0.91, -0.22], "Si175": [0.85, 2.56, -0.2], "O199": [2.38, -0.81, -1.16], "Hf49": [-1.55, 0.91, -2.07], "O193": [-0.11, 3.04, 1.0], "O239": [1.17, -2.99, -0.67], "O147": [-0.22, -1.07, -1.69], "O250": [-1.47, 3.0, -1.95], "O197": [1.37, 3.62, -1.31], "O137": [-2.98, -0.56, -2.27], "O115": [-1.08, -0.86, -4.24], "Zr43": [-0.61, -2.52, -3.13], "Hf47": [3.42, -1.35, -2.78], "O243": [3.53, 2.02, -2.02], "O126": [-2.9, 1.78, -3.53], "Zr45": [-4.65, -0.25, -3.13]}}, "other_routes_in_r²SCAN": ["Its start relaxed to quite another structure."], "run_times": ["r²SCAN relaxation in our DFT code (261 atoms): 148 s on 16 vCPUs (AMD EPYC).", "r²SCAN single point with a search for lower states in our DFT code, 4 runs (261 to 263 atoms): 239 to 1,030 s each on 16 vCPUs (AMD EPYC, Intel Xeon).", "sketches of the reaction's routes from a model of springs: 6 s on 2 vCPUs (AMD EPYC).", "searches for saddles and their ends with a learned potential, and not DFT (263 atoms): 54 s on one shared H100.", "r²SCAN single point in our DFT code, 5 runs (263 atoms): 74 to 176 s each on 16 vCPUs (AMD EPYC, Intel Xeon).", "r²SCAN relaxation of a reaction's end in our DFT code, 8 runs (263 atoms): 213 to 2,307 s each on 16 vCPUs (AMD EPYC, Intel Xeon, Intel Xeon 6975P-C).", "r²SCAN relaxation of a reaction's end in our DFT code, 2 runs (263 atoms): 14 to 23 s each on one H100.", "search of the reaction's routes with the learned potential PET-MAD (263 atoms): 1,139 s on 16 vCPUs (Intel Xeon).", "r²SCAN elastic band in our DFT code (263 atoms): 3,036 s on 16 vCPUs (AMD EPYC 9755).", "HSE06 relaxation in our DFT code (261 atoms): 552 s on 16 vCPUs (AMD EPYC).", "HSE06 single point with a search for lower states in our DFT code (261 atoms): 51 s on one H200.", "HSE06 relaxation of a reaction's end in our DFT code, 2 runs (263 atoms): 20 to 21 s each on one H100.", "HSE06 elastic band in our DFT code (263 atoms): 149 s on one H100.", "HSE06 single point with a search for lower states in our DFT code, 3 runs (263 atoms): 55 to 56 s each on one H100.", "HISS single point with a search for lower states in our DFT code, 4 runs (261 to 263 atoms): 72 to 76 s each on one H100.", "RPBE single point with a search for lower states in our DFT code, 4 runs (261 to 263 atoms): 141 to 503 s each on 16 vCPUs (AMD EPYC, Intel Xeon, Intel Xeon 6975P-C).", "r²SCAN+rVV10 single point with a search for lower states in our DFT code, 4 runs (261 to 263 atoms): 335 to 675 s each on 16 vCPUs (AMD EPYC 9755, Intel Xeon).", "r²SCAN displacements of hydrogen in our DFT code, 3 runs (263 atoms): 324 to 725 s each on 16 vCPUs (AMD EPYC 9755, Intel Xeon)."]}